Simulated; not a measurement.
{"material": "amorphous Ba₃₇Zr₃₂La₃₁ oxide", "family": "optical oxide films and glasses", "design": {"base": "La", "second": "Zr", "second_percent": 32, "third": "Ba", "third_percent": 37, "fourth": null, "fourth_percent": 0}, "nominal_atomic_percent": {"Ba": 14.95, "La": 12.53, "O": 59.6, "Zr": 12.93}, "method": "One cell of this glass, which learned potentials quenched from the melt and DFT then relaxed. One cell's values scatter about the glass's. Springs kept the hot anions from pairing. So fast a quench leaves more disorder than a real glass has, and the composition may really crystallise or unmix. VASP then calculated the cells in r²SCAN+rVV10 at one k-point, without spin. A learned potential proposes how the ions follow a strain or a field, and directions in which it slides are pinned. That can leave one cell's modulus a fifth too high. The moduli are Voigt's averages, an upper bound. Neighbours are counted within 1.32 times the cation's usual distance to its three nearest anions, and their means are over the cations. The mean bond length averages each kind of bond's median. The formation energy is from the elements' crystals and molecules, with no correction. The electrons' responses are plain r²SCAN's. The spectrum is of independent electrons on a finer mesh, with the empty bands raised by HSE06's shift. Tauc's line is fitted where α is 30,000 to 200,000 per cm, and no gap is given where it ends well below the cells' lowest transitions. The index is at 633 nm, from ε∞ in a finite field, with that spectrum's dispersion.", "check_against_measurements": {"summary": "Against measurements on dense films and bulk glasses of oxides and oxynitrides, this method's mean error, and its root-mean-square error in a change, were: density 1% low and 5% (45 cases); Young's modulus 18% low and 21% (29 cases); index 1% high and 3% (34 cases); dielectric constant κ 3% low and 37% (76 cases); Tauc gap 13% low and 23% (31 cases, and 1 with no value). Over amorphous materials of all sorts, they were 1% high and 2% for 50 bond lengths, and 1% high and 13% for 53 coordination numbers. No formation energy or thermal conductivity was compared.", "properties": {"density": {"bar": "met", "least_change_taken_as_resolved": "12%"}, "Young's modulus": {"bar": "missed, with an error in a change of 21% (23% among films), against a bar of 11% and 64% for predicting no change", "least_change_taken_as_resolved": "26%"}, "refractive index": {"bar": "missed, with an error in a change of 4.1% among films, against a bar of 3.5% and 19% for predicting no change", "least_change_taken_as_resolved": "7%"}, "dielectric constant κ": {"bar": "missed, with an error in a change of 37% (45% among films), against a bar of 15% and 90% for predicting no change", "least_change_taken_as_resolved": "57%"}, "Tauc gap": {"bar": "missed, with an error in a change of 23%, against a bar of 9% and 39% for predicting no change", "least_change_taken_as_resolved": "26%"}, "mean bond length": {"bar": "missed, with an error in a change of 2.7% among films, against a bar of 2% and 22% for predicting no change", "least_change_taken_as_resolved": "4%"}, "mean coordination number": {"bar": "missed, with an error in a change of 13% (15% among films), against a bar of 10% and 69% for predicting no change", "least_change_taken_as_resolved": "17%"}}}, "known_limit": "In the comparison with measurements, five of nine films with much La or Zr had a calculated κ of 1.6 to 1.8 times the measured one, though two of LaLuO₃ had a third too little. So a rise in κ that comes from adding either may not be real.", "atoms_in_the_cell": {"Ba": 15, "La": 14, "O": 62, "Zr": 13}, "density_g_per_cm3": 5.663, "youngs_modulus_gpa": 66.301, "mean_coordination": 6.286, "mean_bond_length_angstrom": 2.473, "formation_energy_ev_per_atom": -3.477, "static_dielectric_constant": 21.498, "refractive_index": 2.01, "tauc_gap_ev": 4.915, "bulk_modulus_gpa": 71.493, "shear_modulus_gpa": 24.639, "electronic_dielectric_constant": 3.916, "hse06_gap_between_levels_at_gamma_ev": 4.336, "failures": [], "structure_from_the_learned_potential": {"cubic_cell_side_angstrom": 12.228, "positions_angstrom": {"Ba": [[8.195, 2.052, 10.101], [10.195, 7.279, 2.065], [2.508, 0.631, 1.522], [8.059, 11.694, 4.736], [6.645, 8.89, 2.38], [6.982, 11.044, 8.471], [8.483, 11.819, 0.707], [8.726, 7.662, 10.516], [3.676, 1.382, 8.194], [11.863, 10.751, 2.236], [4.512, 7.839, 9.575], [5.698, 2.035, 5.489], [12.182, 5.605, 4.827], [6.045, 2.057, 2.109], [2.006, 10.648, 9.92]], "La": [[3.824, 3.392, 11.287], [11.063, 1.915, 4.023], [3.965, 5.343, 5.915], [1.022, 7.15, 11.808], [7.424, 8.041, 5.901], [12.219, 1.538, 10.768], [2.049, 8.262, 3.542], [6.335, 4.846, 8.594], [0.888, 4.211, 1.186], [3.976, 5.469, 2.282], [10.468, 11.719, 8.006], [11.833, 8.128, 8.45], [0.963, 11.412, 5.549], [0.374, 2.729, 7.365]], "O": [[6.456, 6.11, 10.657], [8.978, 8.768, 4.078], [5.368, 8.973, 7.345], [6.187, 4.637, 6.165], [3.462, 3.181, 5.933], [1.9, 1.048, 6.237], [2.945, 8.496, 11.447], [0.817, 0.73, 3.603], [1.787, 2.443, 12.103], [7.835, 6.805, 7.942], [1.243, 5.137, 7.1], [10.072, 9.655, 9.393], [0.489, 3.123, 4.982], [0.427, 0.372, 8.739], [2.105, 10.058, 2.036], [4.048, 7.96, 2.067], [10.59, 4.143, 6.509], [3.197, 11.259, 11.974], [5.451, 4.362, 0.69], [6.105, 9.749, 4.751], [7.039, 11.889, 2.55], [0.746, 6.764, 1.878], [11.995, 8.723, 4.034], [8.665, 4.213, 11.709], [2.776, 9.912, 5.348], [3.991, 5.612, 8.385], [10.964, 3.058, 9.368], [10.778, 11.245, 4.602], [10.407, 6.172, 9.07], [0.585, 5.18, 10.459], [10.638, 7.384, 6.49], [0.111, 9.055, 10.669], [5.299, 11.957, 6.623], [2.378, 3.516, 2.783], [1.787, 7.348, 9.127], [10.173, 0.04, 10.361], [8.424, 0.936, 7.714], [8.621, 5.89, 5.337], [11.885, 9.98, 6.97], [10.847, 1.378, 6.393], [10.042, 9.703, 0.483], [5.503, 10.073, 0.253], [4.533, 11.446, 9.545], [11.017, 4.121, 2.7], [7.064, 12.078, 10.853], [2.763, 5.256, 0.188], [10.764, 6.336, 11.91], [8.433, 3.974, 8.054], [6.247, 6.728, 4.07], [2.711, 6.188, 4.268], [9.532, 1.721, 1.907], [0.116, 11.675, 11.969], [2.17, 3.253, 9.18], [4.731, 1.384, 0.031], [5.512, 2.909, 9.514], [8.33, 2.494, 4.974], [11.18, 3.369, 12.176], [3.944, 1.262, 3.736], [7.997, 4.521, 2.231], [8.873, 9.978, 6.605], [7.79, 7.093, 0.811], [5.384, 4.068, 3.66]], "Zr": [[7.122, 5.005, 4.246], [2.363, 2.259, 4.463], [10.944, 10.452, 11.115], [9.184, 2.587, 6.743], [9.472, 5.748, 7.233], [4.677, 10.214, 5.961], [7.112, 5.361, 0.199], [10.485, 9.288, 5.34], [9.651, 3.57, 1.363], [3.587, 9.473, 0.749], [2.004, 5.309, 8.849], [10.869, 4.777, 10.572], [5.132, 11.825, 11.396]]}}, "structure_relaxed_by_dft": {"cubic_cell_side_angstrom": 12.194, "positions_angstrom": {"Ba": [[8.131, 2.039, 10.027], [10.133, 7.16, 2.142], [2.514, 0.596, 1.499], [7.985, 11.679, 4.716], [6.647, 8.891, 2.32], [7.01, 10.927, 8.406], [8.464, 11.871, 0.681], [8.715, 7.703, 10.576], [3.628, 1.318, 8.192], [11.78, 10.717, 2.213], [4.544, 7.863, 9.602], [5.702, 2.077, 5.611], [12.165, 5.574, 4.808], [5.957, 1.988, 2.151], [1.974, 10.558, 9.882]], "La": [[3.854, 3.384, 11.259], [11.064, 1.863, 4.017], [3.869, 5.337, 5.993], [0.963, 7.133, 11.792], [7.348, 7.972, 5.809], [0.036, 1.572, 10.718], [2.016, 8.221, 3.51], [6.32, 4.892, 8.589], [0.936, 4.186, 1.196], [4.043, 5.453, 2.32], [10.441, 11.751, 7.97], [11.77, 8.148, 8.425], [0.96, 11.351, 5.492], [0.404, 2.753, 7.324]], "O": [[6.473, 6.106, 10.66], [8.959, 8.746, 4.032], [5.341, 8.884, 7.259], [6.118, 4.746, 6.193], [3.44, 3.151, 5.95], [1.9, 1.008, 6.221], [2.894, 8.449, 11.42], [0.851, 0.727, 3.559], [1.824, 2.427, 12.073], [7.823, 6.838, 7.918], [1.3, 5.154, 7.096], [10.027, 9.694, 9.34], [0.531, 3.12, 4.952], [0.443, 0.351, 8.714], [2.064, 10.011, 2.0], [4.033, 7.931, 2.059], [10.585, 4.176, 6.496], [3.192, 11.208, 11.915], [5.477, 4.306, 0.691], [6.077, 9.727, 4.691], [6.989, 11.795, 2.491], [0.715, 6.75, 1.906], [11.969, 8.773, 4.04], [8.669, 4.167, 11.667], [2.749, 9.84, 5.333], [3.956, 5.599, 8.504], [10.929, 3.074, 9.317], [10.704, 11.274, 4.575], [10.393, 6.191, 9.069], [0.562, 5.142, 10.506], [10.604, 7.398, 6.454], [0.044, 9.037, 10.679], [5.332, 11.898, 6.612], [2.464, 3.462, 2.761], [1.719, 7.34, 9.137], [10.136, 0.117, 10.313], [8.365, 0.986, 7.626], [8.602, 5.877, 5.324], [11.826, 9.995, 6.94], [10.798, 1.419, 6.365], [9.938, 9.736, 0.443], [5.491, 9.947, 0.143], [4.513, 11.288, 9.477], [11.015, 4.118, 2.697], [7.06, 11.992, 10.768], [2.788, 5.243, 0.204], [10.69, 6.297, 11.916], [8.411, 4.003, 8.043], [6.282, 6.661, 3.928], [2.72, 6.164, 4.262], [9.556, 1.689, 1.987], [0.11, 11.675, 11.941], [2.12, 3.227, 9.165], [4.754, 1.341, 12.173], [5.488, 2.891, 9.41], [8.232, 2.685, 4.958], [11.17, 3.329, 12.155], [3.976, 1.173, 3.786], [8.016, 4.516, 2.22], [8.808, 9.965, 6.537], [7.805, 7.067, 0.83], [5.409, 3.987, 3.692]], "Zr": [[7.14, 4.928, 4.23], [2.397, 2.217, 4.445], [10.883, 10.491, 11.068], [9.158, 2.654, 6.707], [9.45, 5.787, 7.228], [4.66, 10.18, 5.921], [7.138, 5.324, 0.222], [10.422, 9.293, 5.323], [9.662, 3.533, 1.379], [3.571, 9.427, 0.739], [1.971, 5.307, 8.9], [10.793, 4.752, 10.556], [5.132, 11.724, 11.313]]}}, "run_times": ["melt and quench on the learned potential PET-MAD-S 1.6, 6 runs (99 to 104 atoms): 5,095 to 9,331 s each on 4 vCPUs (AMD EPYC, Intel Xeon).", "r²SCAN+rVV10 relaxation in VASP, 6 runs (99 to 104 atoms): 839 to 8,666 s each on 16 vCPUs (AMD EPYC, Intel Xeon).", "r²SCAN response to a field in VASP, 4 runs (99 to 104 atoms): 3,182 to 5,415 s each on 16 vCPUs (AMD EPYC).", "r²SCAN+rVV10 force constants in VASP, 4 runs (99 to 104 atoms): 870 to 1,651 s each on 16 vCPUs (AMD EPYC, Intel Xeon).", "r²SCAN+rVV10 elastic constants in VASP, 6 runs (99 to 104 atoms): 1,480 to 3,115 s each on 16 vCPUs (AMD EPYC, Intel Xeon).", "HSE06 levels in VASP, 4 runs (99 to 104 atoms): 374 to 704 s each on 16 vCPUs (AMD EPYC, Intel Xeon).", "r²SCAN optical spectrum in VASP, 4 runs (99 to 104 atoms): 1,336 to 2,542 s each on 16 vCPUs (AMD EPYC, Intel Xeon)."]}